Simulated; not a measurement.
{"formula": "CsTaPS6", "space_group": "P2_1/c", "property": "Bader charges", "method": {"name": "r²SCAN+rVV10, with Bader's analysis of the density", "program": "our DFT code", "known_error": "In our tests on over 100 crystals, our DFT code's and VASP's mean charges of an element differed by 0.01 e in the median, and by about 0.3 e at most, in perchlorates, where our DFT code's match a calculation with all the electrons."}, "notes": ["Sites are numbered by element in the order of the structure's list, and are given only where an element's atoms differ by 0.05 e or more.", "A Bader charge is not an oxidation state: in a salt it's usually smaller, and in an alloy it also counts how the atoms share the space.", "Our own script averages the atoms' charges, and gives any maximum of the density on a bond between two like atoms of a non-metal or metalloid to those atoms.", "The values leave out spin–orbit coupling.", "The remaining notes are on the crystal's structure and ground state.", "The gap in r²SCAN+rVV10 is typically 20 to 30% too narrow, by our tests."], "values": {"mean_charges_e": {"Cs": 0.85, "Ta": 2.13, "P": 1.64, "S": -0.77}, "charges_of_unlike_sites_e": {"S1": -0.81, "S2": -0.85, "S3": -0.84, "S4": -0.89, "S5": -0.33, "S6": -0.82, "S7": -0.94, "S8": -0.46, "S9": -0.76, "S10": -0.8, "S11": -0.86, "S12": -0.87}, "mean_basin_volumes_Å3": {"Cs": 39.1, "Ta": 12.0, "P": 10.0, "S": 28.8}}, "structure": {"cell": {"a": 8.804, "b": 12.421, "c": 17.436, "beta": 99.22}, "sites": [["Cs", "4e", 0.1627, 0.0657, 0.1809], ["Cs", "4e", 0.3064, 0.1175, 0.7814], ["Ta", "4e", 0.161, 0.6818, 0.1372], ["Ta", "4e", 0.4085, 0.7395, 0.0087], ["P", "4e", 0.2196, 0.2437, 0.9932], ["P", "4e", 0.295, 0.7363, 0.3221], ["S", "4e", 0.0158, 0.5445, 0.1574], ["S", "4e", 0.0419, 0.1772, 0.9156], ["S", "4e", 0.1048, 0.705, 0.7506], ["S", "4e", 0.1439, 0.1906, 0.5835], ["S", "4e", 0.1549, 0.6327, 0.997], ["S", "4e", 0.2463, 0.6368, 0.4075], ["S", "4e", 0.3377, 0.6517, 0.6007], ["S", "4e", 0.3415, 0.5696, 0.0709], ["S", "4e", 0.3464, 0.1509, 0.4358], ["S", "4e", 0.3865, 0.1277, 0.0211], ["S", "4e", 0.3971, 0.6538, 0.2413], ["S", "4e", 0.4279, 0.645, 0.8763]], "relaxed_in": "r²SCAN+rVV10", "starting_structure": "a measured one from the Crystallography Open Database"}, "ground_state": {"method": "r²SCAN+rVV10", "program": "our DFT code", "energy_above_hull_meV_per_atom": 0, "magnetic_order": "none"}, "run_times": {"this_property": ["Our DFT code, r²SCAN+rVV10 single point with Bader charges (72 atoms, 24 k-points): 2.8 min on 16 vCPUs (Intel Xeon)."]}}